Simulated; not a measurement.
{"capacitor": "A film of polar (Pca2₁) Hf₀.₅Zr₀.₅O₂ (001), 8 cation planes thick, at the polar bulk's lattice, between W(110) electrodes, with Zr in place of all the outermost cations at the top face", "model": "It's a periodic stack at 0 K, which starts as one domain with abrupt, coherent interfaces, though the search may move their outermost anions. One slab of the electrode joins the film's top to the next image's bottom, which shorts the capacitor. The cell's area is 79.2 Å², each plane has 6 of the film's cations, and the electrodes are strained onto it. The alloy is one ordered arrangement, with the same composition in every layer, so its gap can differ from a random alloy's. Unless a change is named, the film starts stoichiometric, with each face ending in half of a plane of O, one for each outermost cation. Polarisation is counted from the cubic fluorite's, with every O kept between its two planes of cations.", "method": "Plane-wave PAW DFT in VASP 6.6.1 at 520 eV, with 2 irreducible k-points, Gaussian smearing of 0.15 eV and no spin. For each face the learned potential PET-MAD proposed structures, from a basin-hopping search of the registry and the outermost atoms' places, at one orientation of the electrode. Where it found several low ones, they were ranked by three DFT steps each, in a film of 6 cation planes whose middle was held as in the bulk. The whole stack's atoms and its third cell vector were then relaxed in r²SCAN+rVV10, with PET-MAD proposing the steps. Every other method is a single point on that structure. A barrier is the distance from the Fermi level to the film's band edge, extrapolated to its outermost cations along the straight line of the electrostatic potential at its middle's atoms, whose slope is the field. In a polar (001) fluorite that line is fitted with a tail from each face, which falls to 31% a plane, so its field is the one that the middle would have without the faces' distortions. r²SCAN+rVV10's edges are those of a crystal that repeats the film's middle, on a Γ-centred mesh and without spin–orbit coupling. Each other method's edges are those, moved by its difference from r²SCAN+rVV10 in the bulk. r²SCAN+rVV10, PBEsol, LDA and RPBE, whose gaps are too small, are each self-consistent in the whole stack, as is TASK, whose gap is wider. The values with HSE06's edges keep r²SCAN+rVV10's potential and Fermi level in the stack. The polarisation is the Berry phase of the crystal that repeats the middle, and the displacement field adds the electrons' response to the film's field, by PBEsol's optical permittivity. A layer's offset is null where it lacks a fifth or more of the bulk's anions. A contact is a pair within 1.2 times the sum of its covalent radii, and isn't a bond where anions lie between two metals.", "known_errors": "These ideal interfaces miss our marks against measured ones, which are rough, oxidised and full of defects. Our 52 barriers with HSE06's edges are a mean of 0.6 eV (28%) off, counting three that we couldn't calculate as wholly wrong, and their changes between electrodes 0.47 eV (94%), with 71% of signs right. In GaN the Fermi level always came out too near the valence band, by up to 1.2 eV. In our own tests, HSE06 in the whole stack differed from its edges alone by a mean of 0.15 eV, and by up to 0.7 (25%). An electrode twice as thick moved two stacks' barriers by up to 0.07 eV (3%), and Quantum ESPRESSO matched VASP's PBEsol barriers to a mean of 0.01 eV (under 1%). The barriers' changes on switching also miss our mark. Eight are a mean of 0.7 eV (130%) from measured ones, which is worse than guessing no change. SrRuO₃'s screening length on BaTiO₃ is 2.1 and 3.4 times two measured ones. An electrode twice as thick moved two stacks' changes by 0.05 eV (14 and 10%). The four built-in voltages that we checked against measurements were a mean of 1.3 V (about 190%) off, and two had the wrong sign. These energies have no measured values to be checked against. Faces of nearly the same energy can have very different barriers, and the search can miss a lower one. Between HfO₂, Hf₀.₅Zr₀.₅O₂ and ZrO₂ on one electrode, beyond the usual shift between those films, 30% of the barriers differed by over 0.25 eV (14% of their mean), and the worst by 2.5 eV, which can reverse the change on switching. So such a difference may come from the face that was found, and not from the film or electrode.", "numerical_checks": {"polarised_upwards": "The relaxation took 6 DFT points, and left a largest force of 0.036 eV/Å. With the faces' tails fitted, r²SCAN+rVV10's voltage across the film, as the top's barrier less the bottom's, is 0.54 V, where a plain line gives 0.35. A single point with spin ended with no moment over 0.05 µB. A finer k-mesh moves PBEsol's barriers by up to 0.016 eV (0.4% of its gap), and the voltage across the film from 0.509 to 0.501 V (by 1%).", "polarised_downwards": "The relaxation took 7 DFT points, and left a largest force of 0.026 eV/Å. With the faces' tails fitted, r²SCAN+rVV10's voltage across the film, as the top's barrier less the bottom's, is -0.45 V, where a plain line gives -0.25. A single point with spin ended with no moment over 0.05 µB. A finer k-mesh moves PBEsol's barriers by up to 0.016 eV (0.4% of its gap), and the voltage across the film from -0.404 to -0.398 V (by 1%)."}, "the_film's_bulk": {"lattice": "stress-free", "atoms_in_its_cell": 12, "that_cell's_r²SCAN+rVV10_edges_A": [5.245, 5.035, 5.057], "angles_deg": [90.0, 90.0, 90.0], "gaps_eV": {"r²SCAN+rVV10": 4.59, "PBEsol": 4.03, "LDA": 3.97, "RPBE": 4.14, "TASK": 5.33, "HSE06": 5.75}, "the_polar_phase's_r²SCAN+rVV10_polarisation_across_the_film_uC_per_cm2": 54.7, "its_PBEsol_optical_permittivity": 5.22}, "the_electrodes": {"crystal": "bcc W", "face": "W(110)", "r²SCAN+rVV10_bulk_a_b_c_A": [3.153, 3.153, 3.153], "principal_strains_to_fit_the_film_percent": [2.1, 0.3], "atomic_planes": 5, "atoms_in_its_first_plane": {"W": 11}}, "on_switching": {"about": "Each polarity has its own lowest interfaces, so these include any change in their bonding or registry, which a real electrode may not follow. The effective screening length is ε₀ times the barrier's change over the displacement field's, and is negative where that bonding outweighs the imperfect screening.", "the_bottom_electrode": {"electron_barrier_with_the_polarisation_pointing_away_less_towards_it_eV": {"r²SCAN+rVV10": -0.47, "PBEsol": -0.44, "LDA": -0.44, "RPBE": -0.45, "TASK": -0.51, "the_methods_agree_in_sign": "yes", "PBEsol_on_a_finer_k-mesh": -0.44}, "r²SCAN+rVV10_effective_screening_length_A": -0.035}, "the_top_electrode": {"electron_barrier_with_the_polarisation_pointing_away_less_towards_it_eV": {"r²SCAN+rVV10": -0.51, "PBEsol": -0.47, "LDA": -0.45, "RPBE": -0.49, "TASK": -0.56, "the_methods_agree_in_sign": "yes", "PBEsol_on_a_finer_k-mesh": -0.46}, "r²SCAN+rVV10_effective_screening_length_A": -0.038}, "built-in_voltage_as_the_top's_electron_barrier_less_the_bottom's_interpolated_to_no_displacement_field_V": {"r²SCAN+rVV10": 0.04, "PBEsol": 0.05, "LDA": 0.04, "RPBE": 0.05, "TASK": 0.04, "the_methods_agree_in_sign": "too close to tell"}, "mean_of_the_two_electron_barriers_upwards_less_downwards_eV": {"r²SCAN+rVV10": 0.02, "PBEsol": 0.01, "LDA": 0.01, "RPBE": 0.02, "TASK": 0.02, "the_methods_agree_in_sign": "too close to tell"}, "energy_polarised_upwards_less_downwards_J_per_m2": {"r²SCAN+rVV10": -0.02, "PBEsol": -0.02, "LDA": -0.02, "RPBE": -0.02, "the_methods_agree_in_sign": "too close to tell", "PBEsol_on_a_finer_k-mesh": -0.01}, "r²SCAN+rVV10_voltage_on_the_top_electrode_that_would_make_both_equally_stable_to_first_order_V": 0.02}, "what_the_change_does": {"about": "These are against the same capacitor with no change. The changed face was searched afresh, so they include any change in its reconstruction or registry, which can outweigh a small change's own effect.", "without_the_change": "It stays polar, with 107% of the bulk's polarisation across its middle.", "polarised_upwards": {"outcome": "It stays polar, with 108% of the bulk's polarisation across its middle.", "shift_of_the_top's_electron_barrier_eV": {"r²SCAN+rVV10": 0.07, "PBEsol": 0.08, "LDA": 0.07, "RPBE": 0.09, "TASK": 0.08, "the_methods_agree_in_sign": "yes"}}, "polarised_downwards": {"outcome": "It stays polar, with 107% of the bulk's polarisation across its middle.", "shift_of_the_top's_electron_barrier_eV": {"r²SCAN+rVV10": 0.04, "PBEsol": 0.05, "LDA": 0.05, "RPBE": 0.05, "TASK": 0.04, "the_methods_agree_in_sign": "too close to tell"}}}, "polarised_upwards": {"outcome": "It stays polar, with 108% of the bulk's polarisation across its middle.", "between_the_outermost_cation_planes_A": 17.62, "barriers_at_the_bottom_and_top_eV": {"HSE06's edges on r²SCAN+rVV10's line-up": {"for_electrons": [1.99, 2.53], "for_holes": [3.78, 3.24]}, "r²SCAN+rVV10": {"for_electrons": [1.57, 2.11], "for_holes": [3.05, 2.51]}, "PBEsol": {"for_electrons": [1.31, 1.82], "for_holes": [2.74, 2.23]}, "LDA": {"for_electrons": [1.26, 1.75], "for_holes": [2.74, 2.25]}, "RPBE": {"for_electrons": [1.38, 1.91], "for_holes": [2.78, 2.26]}, "TASK": {"for_electrons": [1.9, 2.48], "for_holes": [3.45, 2.88]}, "PBEsol_on_a_finer_k-mesh": {"for_electrons": [1.33, 1.83], "for_holes": [2.72, 2.22]}}, "upward_field_in_the_film_MV_per_cm": {"r²SCAN+rVV10": 3.1, "PBEsol": 2.9, "LDA": 2.8, "RPBE": 3.0, "TASK": 3.3}, "r²SCAN+rVV10_in_the_middle": {"upward_polarisation_of_its_structure_at_no_field_uC_per_cm2": 59.2, "upward_displacement_field_uC_per_cm2": 60.6, "strain_across_the_film_percent": -0.3}, "r²SCAN+rVV10_cation_planes_from_the_bottom": {"height_A": [0.0, 2.5, 5.03, 7.56, 10.08, 12.6, 15.11, 17.62], "cations'_offset_above_their_layer's_anions_A": [null, 0.29, 0.31, 0.31, 0.31, 0.32, 0.32, null], "that_offset_in_the_bulk_A": [0.29, 0.29, 0.29, 0.29, 0.29, 0.29, 0.29, 0.29], "states_at_the_Fermi_level_per_eV_and_cation": [0.097, 0.0052, 0.00026, 2.2e-05, 4.9e-05, 0.00055, 0.0078, 0.19], "cations'_mean_Bader_charge_e": [2.45, 2.67, 2.67, 2.67, 2.67, 2.67, 2.66, 2.28]}, "r²SCAN+rVV10_interfaces": {"bottom": {"outermost_cations_to_the_electrode's_first_plane_A": 2.8, "that_plane's_buckling_A": 0.24, "outermost_non-metals'_heights_beyond_those_cations_A": {"O": [1.14, 1.21, 1.24, 1.39, 1.39, 1.5]}, "contacts_from_the_film_to_the_electrode": [{"pair": "O–W", "per_nm2": 18.9, "shortest_and_mean_A": [2.06, 2.18]}, {"pair": "Zr–W", "per_nm2": 13.9, "shortest_and_mean_A": [2.95, 3.42]}, {"pair": "Hf–W", "per_nm2": 15.1, "shortest_and_mean_A": [2.95, 3.52]}], "Bader_charge_of_the_electrode's_nearer_half_e_per_nm2": 3.29, "outermost_non-metals'_mean_Bader_charges_e": {"O": -1.26}, "search": "PET-MAD relaxed 192 structures, and DFT tried 4. In J/m² over the chosen one they had 0.00, 0.04, 0.20, 0.16 in r²SCAN+rVV10, roughly, and 0.00, 0.04, 0.13, 0.14 on PET-MAD."}, "top": {"outermost_cations_to_the_electrode's_first_plane_A": 2.56, "that_plane's_buckling_A": 0.34, "outermost_non-metals'_heights_beyond_those_cations_A": {"O": [0.31, 0.35, 0.43, 0.47, 0.53, 0.92]}, "contacts_from_the_film_to_the_electrode": [{"pair": "O–W", "per_nm2": 8.8, "shortest_and_mean_A": [2.01, 2.08]}, {"pair": "Zr–W", "per_nm2": 29.0, "shortest_and_mean_A": [2.84, 3.25]}], "Bader_charge_of_the_electrode's_nearer_half_e_per_nm2": 0.0, "outermost_non-metals'_mean_Bader_charges_e": {"O": -1.26}, "search": "PET-MAD relaxed 192 structures, and DFT tried 4. In J/m² over the chosen one they had 0.00, 0.07, 0.10, 0.13 in r²SCAN+rVV10, roughly, and 0.00, 0.06, 0.07, 0.14 on PET-MAD."}}, "r²SCAN+rVV10_structure": {"formula": "O96Hf21Zr27W55", "cell_A": [[5.245, 0.0, 0.0], [0.005, 15.105, 0.0], [-0.847, -3.739, 31.775]], "only_these_atoms_are_printed": "those from 0.7 Å inside the outermost cations' planes to 3.7 Å outside", "atoms_x_y_z_A": "W 3.40 3.08 -2.94; W 0.64 4.58 -2.92; W 2.10 11.35 -2.91; W 3.87 0.51 -2.85; W 4.93 10.05 -2.85; W 2.45 8.53 -2.75; W 0.96 1.78 -2.74; W 1.52 14.26 -2.74; W 2.97 5.82 -2.73; W 0.02 7.14 -2.72; W 4.39 12.68 -2.70; O 1.34 9.98 -1.50; O 4.17 8.74 -1.39; O 3.34 14.21 -1.39; O 0.68 3.36 -1.24; O 3.28 4.24 -1.21; O 0.57 13.38 -1.14; Hf 5.03 4.91 -0.05; Zr 2.42 12.67 -0.04; Zr 2.40 2.62 -0.03; Hf 5.06 15.05 -0.01; Zr 2.53 7.54 0.03; Hf 5.09 10.03 0.10; O 0.75 6.62 0.61; O 3.38 11.00 0.66; O 3.37 0.94 0.67; Zr 2.75 0.09 17.58; Zr 0.02 12.55 17.58; Zr 2.69 9.99 17.59; Zr 0.16 2.63 17.62; Zr 0.10 7.71 17.64; Zr 2.81 4.79 17.69; O 2.13 2.01 17.92; O 4.75 0.73 17.97; O 0.73 10.67 18.05; O 3.30 11.87 18.09; O 4.11 6.23 18.14; O 1.47 6.30 18.54; W 2.12 2.23 20.02; W 4.88 0.72 20.02; W 0.71 10.39 20.04; W 3.17 11.83 20.10; W 4.05 6.31 20.18; W 1.32 7.68 20.20; W 1.52 4.91 20.21; W 4.44 3.56 20.22; W 3.64 9.04 20.23; W 2.58 14.53 20.34; W 0.25 13.18 20.36"}}, "polarised_downwards": {"outcome": "It stays polar, with 107% of the bulk's polarisation across its middle.", "between_the_outermost_cation_planes_A": 17.61, "barriers_at_the_bottom_and_top_eV": {"HSE06's edges on r²SCAN+rVV10's line-up": {"for_electrons": [2.47, 2.02], "for_holes": [3.31, 3.76]}, "r²SCAN+rVV10": {"for_electrons": [2.04, 1.6], "for_holes": [2.57, 3.02]}, "PBEsol": {"for_electrons": [1.76, 1.35], "for_holes": [2.29, 2.7]}, "LDA": {"for_electrons": [1.7, 1.3], "for_holes": [2.3, 2.7]}, "RPBE": {"for_electrons": [1.83, 1.42], "for_holes": [2.33, 2.75]}, "TASK": {"for_electrons": [2.41, 1.92], "for_holes": [2.95, 3.43]}, "PBEsol_on_a_finer_k-mesh": {"for_electrons": [1.77, 1.37], "for_holes": [2.28, 2.68]}}, "upward_field_in_the_film_MV_per_cm": {"r²SCAN+rVV10": -2.5, "PBEsol": -2.3, "LDA": -2.3, "RPBE": -2.4, "TASK": -2.8}, "r²SCAN+rVV10_in_the_middle": {"upward_polarisation_of_its_structure_at_no_field_uC_per_cm2": -58.5, "upward_displacement_field_uC_per_cm2": -59.6, "strain_across_the_film_percent": -0.2}, "r²SCAN+rVV10_cation_planes_from_the_bottom": {"height_A": [0.0, 2.49, 5.0, 7.52, 10.04, 12.57, 15.1, 17.61], "cations'_offset_above_their_layer's_anions_A": [null, -0.32, -0.32, -0.31, -0.31, -0.3, -0.29, null], "that_offset_in_the_bulk_A": [-0.29, -0.29, -0.29, -0.29, -0.29, -0.29, -0.29, -0.29], "states_at_the_Fermi_level_per_eV_and_cation": [0.22, 0.0086, 0.00059, 4.9e-05, 2.3e-05, 0.00028, 0.0058, 0.09], "cations'_mean_Bader_charge_e": [2.29, 2.66, 2.67, 2.67, 2.67, 2.67, 2.67, 2.45]}, "r²SCAN+rVV10_interfaces": {"bottom": {"outermost_cations_to_the_electrode's_first_plane_A": 2.55, "that_plane's_buckling_A": 0.34, "outermost_non-metals'_heights_beyond_those_cations_A": {"O": [0.3, 0.35, 0.43, 0.46, 0.51, 0.9]}, "contacts_from_the_film_to_the_electrode": [{"pair": "O–W", "per_nm2": 8.8, "shortest_and_mean_A": [2.02, 2.09]}, {"pair": "Zr–W", "per_nm2": 15.1, "shortest_and_mean_A": [2.82, 3.26]}, {"pair": "Hf–W", "per_nm2": 15.1, "shortest_and_mean_A": [2.85, 3.3]}], "Bader_charge_of_the_electrode's_nearer_half_e_per_nm2": -0.09, "outermost_non-metals'_mean_Bader_charges_e": {"O": -1.26}, "search": "PET-MAD relaxed 192 structures, and DFT tried 4. In J/m² over the chosen one they had 0.00, 0.08, 0.11, 0.12 in r²SCAN+rVV10, roughly, and 0.00, 0.07, 0.09, 0.11 on PET-MAD."}, "top": {"outermost_cations_to_the_electrode's_first_plane_A": 2.81, "that_plane's_buckling_A": 0.24, "outermost_non-metals'_heights_beyond_those_cations_A": {"O": [1.14, 1.22, 1.25, 1.4, 1.4, 1.51]}, "contacts_from_the_film_to_the_electrode": [{"pair": "O–W", "per_nm2": 18.9, "shortest_and_mean_A": [2.06, 2.17]}, {"pair": "Zr–W", "per_nm2": 27.8, "shortest_and_mean_A": [2.95, 3.45]}], "Bader_charge_of_the_electrode's_nearer_half_e_per_nm2": 3.27, "outermost_non-metals'_mean_Bader_charges_e": {"O": -1.26}, "search": "PET-MAD relaxed 192 structures, and DFT tried 4. In J/m² over the chosen one they had 0.00, 0.03, 0.08, 0.18 in r²SCAN+rVV10, roughly, and 0.00, 0.03, 0.06, 0.14 on PET-MAD."}}, "r²SCAN+rVV10_structure": {"formula": "O96Zr27Hf21W55", "cell_A": [[5.245, 0.0, 0.0], [0.005, 15.105, 0.0], [-1.782, 1.811, 31.777]], "only_these_atoms_are_printed": "those from 0.7 Å inside the outermost cations' planes to 3.7 Å outside", "atoms_x_y_z_A": "W 4.98 6.94 -2.74; W 2.65 5.60 -2.73; W 1.59 11.08 -2.60; W 3.71 0.11 -2.58; W 0.79 1.46 -2.58; W 1.18 13.81 -2.57; W 3.92 12.43 -2.56; W 2.04 8.28 -2.47; W 4.52 9.74 -2.43; W 0.34 4.30 -2.41; W 3.11 2.81 -2.40; O 3.76 13.84 -0.90; O 1.13 13.92 -0.51; O 1.90 8.29 -0.46; O 4.48 9.42 -0.43; O 0.50 4.29 -0.35; O 3.12 3.03 -0.30; Zr 2.41 0.27 -0.08; Zr 2.55 10.17 0.00; Hf 5.07 2.41 0.00; Hf 5.12 12.48 0.02; Zr 2.49 4.96 0.02; Hf 5.22 7.59 0.04; O 1.88 4.11 16.93; O 1.88 9.15 16.95; O 4.49 13.52 17.00; Zr 0.15 10.12 17.52; Zr 2.71 12.60 17.58; Zr 0.18 5.09 17.62; Zr 2.84 2.43 17.63; Zr 2.82 7.48 17.65; Zr 0.20 0.13 17.68; O 4.67 6.79 18.76; O 1.98 0.82 18.84; O 4.55 1.72 18.86; O 1.91 5.96 19.01; O 1.07 11.46 19.02; O 3.88 10.21 19.13; W 0.84 7.50 20.31; W 2.28 14.36 20.35; W 5.23 13.04 20.35; W 3.71 5.91 20.36; W 4.27 3.29 20.37; W 2.80 11.67 20.38; W 0.31 10.13 20.47; W 1.36 4.57 20.48; W 3.13 8.83 20.53; W 4.61 0.50 20.55; W 1.83 2.00 20.55"}}, "run_times": ["r²SCAN+rVV10 relaxation of the film's bulk crystal in VASP (12 atoms): 974 s on 32 vCPUs (AMD EPYC).", "r²SCAN+rVV10, PBEsol, LDA, RPBE, TASK band edges of the film's bulk crystal in VASP (12 atoms): 110 s on 32 vCPUs (AMD EPYC).", "HSE06 band edges of the film's bulk crystal in VASP (12 atoms): 2,856 s on 32 vCPUs (AMD EPYC).", "r²SCAN+rVV10 Berry phases and PBEsol optical permittivity of the film's bulk crystal in VASP (12 atoms): 1,084 s on 32 vCPUs (AMD EPYC).", "r²SCAN+rVV10 relaxation of an electrode's bulk crystal in VASP (2 atoms): 181 s on 16 vCPUs (AMD EPYC).", "search for an interface's structure with the learned potential PET-MAD, 4 runs (127 atoms): 578 to 766 s each on 32 vCPUs (AMD EPYC, Intel Xeon).", "first relaxation of a capacitor with the learned potential PET-MAD, 18 runs (163 to 199 atoms): 17 to 67 s each on 8 vCPUs (AMD EPYC, Intel Xeon).", "r²SCAN+rVV10 relaxation of a capacitor in VASP, with steps from PET-MAD, 18 runs (163 to 199 atoms): 1,349 to 6,110 s each on 32 vCPUs (AMD EPYC, Intel Xeon).", "r²SCAN+rVV10 single point of a capacitor in VASP, with Bader charges by critic2, 3 runs (199 atoms): 1,271 to 2,313 s each on 32 vCPUs (AMD EPYC, Intel Xeon).", "PBEsol, LDA, RPBE single points of a capacitor in VASP, 3 runs (199 atoms): 1,397 to 2,090 s each on 32 vCPUs (AMD EPYC, Intel Xeon).", "PBEsol single point of a capacitor in VASP, 3 runs (199 atoms): 1,255 to 2,943 s each on 32 vCPUs (AMD EPYC, Intel Xeon).", "r²SCAN+rVV10 single point of a capacitor with spin in VASP, 3 runs (199 atoms): 2,469 to 5,178 s each on 32 vCPUs (AMD EPYC).", "TASK single point of a capacitor in VASP, 3 runs (199 atoms): 1,148 to 2,053 s each on 32 vCPUs (AMD EPYC, Intel Xeon).", "r²SCAN+rVV10 band edges and Berry phase of a crystal that repeats the film's middle in VASP, 3 runs (12 atoms): 81 to 178 s each on 32 vCPUs (AMD EPYC).", "tighter r²SCAN+rVV10 single point of a capacitor with spin in VASP (199 atoms): 4,264 s on 32 vCPUs (AMD EPYC)."]}